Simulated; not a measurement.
{"formula": "KNaEuTaO5", "space_group": "P4/nmm", "property": "orbital make-up of the electronic states", "method": {"name": "r²SCAN, with Löwdin's projections of the states", "program": "our DFT code", "known_error": "In our tests on 61 crystals, our DFT code and VASP agreed within 0.05 eV on a centre and 1 point on a share nine times in ten, but another choice of orbitals often changes a share by 10 to 60% of itself, and typically moves a centre by 0.1 eV, or by 0.3 for an early metal's d and 0.7 for a metal's p."}, "notes": ["Our DFT code projects the states on free atoms' orbitals, made orthogonal by Löwdin's method, and our own script averages over energy, so counts and shares are approximate.", "A shell's centre is the mean energy of the middle 80% of its filled states, over all its element's atoms, and its marks are the means around their 10% and 90% points. Its count includes its share of the bonds, so a formally empty shell has one too.", "What a shell has below the lowest energy that is counted, as in the 2s bands of N, O and F, is left out, so its count can be short.", "Energies are from the valence-band top, and states are counted down to −12 eV, or −17 for K 3p. A shell may have gaps between its marks, so its centre is a mean and needn't be a level. Weight in a distant band can pull a mark far out, and the centre too.", "The shares of the highest filled and the lowest empty state are means over any states that are degenerate with them. Those within 0.3 eV can differ, since a flatter band nearby can outweigh that state.", "The rest of the states lies in shells that aren't named, such as most elements' outer s, or in no orbital, as between the atoms. Most metals' empty p shells aren't projected on, so their neighbours' counts and shares take in part of that weight.", "The d shell of Eu is wide enough to take in part of the neighbours' states, so its weight in the filled states can be too high.", "These states are calculated without spin–orbit coupling, which would split Eu 4f and Ta 5d.", "The remaining notes are on the crystal's structure and ground state.", "r²SCAN puts Eu's filled 4f levels too high, which narrows the gap of a compound of divalent Eu or closes it, and its volume can be 5% too small. It also binds trivalent Eu too weakly, by about 0.6 eV for each Eu atom beyond its usual error, in our test against measurement.", "Beside the open 4f shell of trivalent Ce, Eu or Yb, the gap in r²SCAN usually opens at the 4f levels, and was 4 to 8 times too narrow in our tests on five oxides.", "r²SCAN can choose the wrong magnetic order, or give one to a crystal that really has none."], "caution": "The crystal's structure or ground state is in some doubt; see the notes after the results.", "values": {"filled_shells": {"K 3p": {"electrons_per_atom": 6.0, "centre_eV": -12.92, "lower_mark_eV": -13.0, "upper_mark_eV": -12.8}, "Eu 5d": {"electrons_per_atom": 1.1, "centre_eV": -2.94, "lower_mark_eV": -4.1, "upper_mark_eV": -1.3}, "Eu 4f": {"electrons_per_atom": 6.2, "centre_eV": -0.75, "lower_mark_eV": -1.5, "upper_mark_eV": -0.1}, "Ta 5d": {"electrons_per_atom": 2.5, "centre_eV": -3.59, "lower_mark_eV": -4.1, "upper_mark_eV": -2.9}, "O 2p": {"electrons_per_atom": 4.9, "centre_eV": -2.27, "lower_mark_eV": -3.8, "upper_mark_eV": -0.9}}, "shares_within_0.3_eV_of_the_valence_band_top_percent": {"Eu 4f": 78, "O 2p": 20, "the rest": 2}, "shares_within_0.3_eV_of_the_conduction_band_bottom_percent": {"Eu 4f": 81, "O 2p": 17, "the rest": 2}, "shares_of_the_highest_filled_state_percent": {"Eu 4f": 58, "O 2p": 41, "the rest": 2}, "shares_of_the_lowest_empty_state_percent": {"Eu 4f": 86, "O 2p": 11, "the rest": 2}}, "structure": {"origin_choice": 2, "cell": {"a": 5.683, "c": 8.214}, "sites": [["K", "2a", 0.75, 0.25, 0], ["Na", "2c", 0.25, 0.25, 0.242], ["Eu", "2b", 0.75, 0.25, 0.5], ["Ta", "2c", 0.25, 0.25, 0.7404], ["O", "2c", 0.25, 0.25, 0.9649], ["O", "8j", 0.0185, 0.0185, 0.6693]], "relaxed_in": "r²SCAN", "starting_structure": "a measured one from the Crystallography Open Database"}, "ground_state": {"method": "r²SCAN", "program": "our DFT code", "energy_above_hull_meV_per_atom": 0, "magnetic_order": "antiferromagnetic"}, "notes_on_the_results": {"notes": ["The highest energy at which K 3p holds most of the states is −12.81 eV, and the next band begins 8.35 eV above that.", "The remaining notes are on the crystal's structure and ground state.", "Its Eu has a moment of about 6 μB, which marks it as trivalent, or nearly so. The real trivalent ion has no moment in its ground state, since its orbital moment, which is left out here, cancels its spin. r²SCAN also puts its one empty majority-spin 4f level at or just above the Fermi level, which closes any real gap or makes it far too narrow."]}, "run_times": {"this_property": ["Our DFT code, r²SCAN single point with density of states (18 atoms, 100 k-points, 700-point k-mesh for the density of states, spin-polarised): 81 s on 16 vCPUs (AMD EPYC)."]}}